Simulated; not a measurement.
{"formula": "CsKSiSeS2", "space_group": "C2/m", "property": "phonon spectrum", "method": {"name": "harmonic phonons by finite displacements in r²SCAN+rVV10", "program": "The DFT code for the forces and phonopy 4.13 for the interpolation, with our own scripts for the force constants and sums", "known_error": "In our tests of r²SCAN on insulators without moments, the highest optical frequency at Γ, without any longitudinal shift, was typically 1.3% from the measured one (91 crystals) and the entropy at 298 K 1.2% (62), with nine in ten within about 6 and 4%, but one soft polar mode was 30% too low."}, "notes": ["The force constants are from frozen waves at 6 distinct wavevectors, on a superlattice that is at least 13 Å across.", "The LO–TO splitting is from Born charges and ε∞ found by perturbation theory with r²SCAN.", "The optical frequencies at Γ are without the shift of the longitudinal modes.", "The sums over the modes are given whether or not the crystal survives to each temperature, and leave out anharmonicity and thermal expansion.", "An instability between the calculated wavevectors could be missed, as could a weak one to a uniform strain.", "The Debye temperature is that of a Debye spectrum with the same mean frequency, and can lie far from the usual one, which rests on the sound waves.", "The dispersion's lines are in the reciprocal axes of the conventional cell, and run from Γ up to the wave that doubles the primitive cell. A point with * is interpolated, which is least sure for the lowest branches, and can make a real mode imaginary. At ζ = 0 the longitudinal modes have their shift for that direction.", "Wavevectors q are in the reciprocal axes of the conventional cell.", "The remaining notes are on the crystal's structure and ground state.", "The gap in r²SCAN+rVV10 is typically 20 to 30% too narrow, by our tests."], "structure": {"cell": {"a": 13.539, "b": 6.922, "c": 9.914, "beta": 127.87}, "sites": [["Cs", "4i", 0.2101, 0, 0.8282], ["K", "4i", 0.423, 0, 0.637], ["Si", "4i", 0.1198, 0, 0.1813], ["Se", "4i", 0.1173, 0, 0.4027], ["S", "4g", 0, 0.2331, 0], ["S", "4i", 0.2962, 0, 0.2418]], "relaxed_in": "r²SCAN+rVV10", "starting_structure": "a calculated one from the Open Quantum Materials Database"}, "values": {"has_imaginary_modes": false, "highest_frequency_cm-1": 588, "optical_frequencies_at_gamma_cm-1": [42, 43, 51, 51, 53, 58, 80, 84, 90, 92, 92, 103, 109, 113, 114, 115, 132, 141, 148, 177, 187, 189, 212, 220, 241, 334, 343, 364, 437, 479, 492, 555, 568], "highest_longitudinal_frequency_at_gamma_cm-1": 588, "frequencies_at_zone_boundary_cm-1": {"q = (0, 0, 1/2)": [17, 28, 33, 38, 41, 43, 53, 56, 57, 80, 85, 89, 93, 94, 95, 108, 116, 118, 122, 128, 144, 147, 175, 190, 191, 213, 222, 242, 334, 343, 364, 478, 481, 496, 557, 570], "q = (1, 0, 0)": [18, 32, 37, 38, 39, 40, 53, 54, 61, 76, 83, 86, 91, 96, 100, 107, 116, 117, 120, 133, 142, 147, 175, 184, 190, 213, 222, 243, 335, 343, 364, 454, 478, 498, 561, 584], "q = (1, 0, 1/2)": [24, 25, 38, 46, 46, 47, 55, 56, 61, 77, 86, 88, 91, 92, 98, 107, 115, 118, 124, 129, 136, 148, 177, 185, 190, 214, 220, 241, 335, 343, 364, 435, 478, 494, 577, 581], "q = (1/2, 1/2, 0)": [30, 40, 41, 49, 53, 54, 63, 66, 71, 77, 78, 83, 92, 94, 103, 109, 118, 121, 124, 127, 138, 151, 185, 185, 190, 212, 224, 241, 333, 345, 361, 442, 485, 493, 561, 565], "q = (1/2, 1/2, 1/2)": [34, 42, 43, 52, 52, 56, 64, 66, 70, 71, 79, 89, 89, 93, 99, 108, 114, 119, 122, 134, 140, 150, 184, 185, 190, 213, 223, 240, 333, 345, 361, 446, 482, 492, 558, 569]}, "dispersion_cm-1": {"(ζ, 0, 0)": {"ζ = 0": [0, 0, 0, 42, 43, 51, 51, 53, 59, 82, 84, 90, 92, 92, 103, 109, 113, 114, 115, 141, 148, 151, 177, 187, 191, 212, 220, 241, 335, 343, 364, 454, 479, 492, 568, 582], "ζ = 1/2*": [18, 26, 34, 35, 41, 45, 48, 54, 61, 78, 84, 88, 93, 95, 101, 108, 116, 120, 124, 127, 140, 148, 176, 188, 192, 213, 220, 240, 335, 343, 364, 454, 478, 495, 564, 584], "ζ = 1": [18, 32, 37, 38, 39, 40, 53, 54, 61, 76, 83, 86, 91, 96, 100, 107, 116, 117, 120, 133, 142, 147, 175, 184, 190, 213, 222, 243, 335, 343, 364, 454, 478, 498, 561, 584]}, "(0, ζ, 0)": {"ζ = 0": [0, 0, 0, 42, 43, 51, 51, 53, 58, 80, 84, 90, 92, 103, 107, 109, 113, 115, 131, 132, 141, 148, 180, 187, 189, 212, 220, 241, 334, 343, 364, 437, 491, 492, 555, 568], "ζ = 1/2*": [23, 34, 47, 50, 51, 55, 63, 66, 70, 74, 81, 86, 92, 95, 104, 106, 114, 118, 125, 133, 142, 149, 184, 185, 189, 213, 223, 239, 334, 345, 361, 440, 485, 495, 555, 568], "ζ = 1": [18, 32, 37, 38, 39, 40, 53, 54, 61, 76, 83, 86, 91, 96, 100, 107, 116, 117, 120, 133, 142, 147, 175, 184, 190, 213, 222, 243, 335, 343, 364, 454, 478, 498, 561, 584]}, "(0, 0, ζ)": {"ζ = 0": [0, 0, 0, 42, 43, 51, 51, 53, 61, 80, 84, 90, 92, 92, 103, 109, 113, 114, 118, 141, 141, 148, 177, 187, 194, 216, 220, 241, 334, 343, 364, 479, 485, 492, 555, 568], "ζ = 1/4*": [11, 23, 35, 36, 43, 45, 49, 52, 58, 82, 83, 89, 93, 93, 100, 109, 115, 117, 119, 130, 146, 148, 176, 188, 193, 215, 221, 242, 334, 343, 364, 479, 483, 494, 556, 569], "ζ = 1/2": [17, 28, 33, 38, 41, 43, 53, 56, 57, 80, 85, 89, 93, 94, 95, 108, 116, 118, 122, 128, 144, 147, 175, 190, 191, 213, 222, 242, 334, 343, 364, 478, 481, 496, 557, 570]}}, "density_of_states": {"bin_width_cm-1": 40, "percent_of_modes": [7, 22, 21, 11, 8, 6, 2, 0, 6, 3, 0, 3, 5, 1, 4]}, "mean_frequency_cm-1": 185, "mean_frequency_by_element_cm-1": {"Cs": 59, "K": 101, "Si": 379, "Se": 120, "S": 226}, "debye_temperature_of_the_mean_frequency_K": 355, "widest_gap_cm-1": 89, "branch_groups": [{"branches": 22, "range_cm-1": [0, 152], "kinetic_energy_percent": {"Cs": 27, "K": 27, "Se": 22, "S": 20}}, {"branches": 3, "range_cm-1": [175, 194], "kinetic_energy_percent": {"S": 77}}, {"branches": 2, "range_cm-1": [211, 224], "kinetic_energy_percent": {"S": 68, "Si": 18, "Se": 13}}, {"branches": 1, "range_cm-1": [239, 244], "kinetic_energy_percent": {"S": 56, "Si": 25, "Se": 18}}, {"branches": 1, "range_cm-1": [333, 335], "kinetic_energy_percent": {"S": 74, "Se": 17}}, {"branches": 1, "range_cm-1": [343, 345], "kinetic_energy_percent": {"Si": 53, "S": 46}}, {"branches": 1, "range_cm-1": [360, 365], "kinetic_energy_percent": {"S": 84}}, {"branches": 3, "range_cm-1": [435, 498], "kinetic_energy_percent": {"Si": 73, "S": 22}}, {"branches": 2, "range_cm-1": [554, 588], "kinetic_energy_percent": {"Si": 64, "S": 35}}], "zero_point_energy_meV_per_atom": 34.5, "vibrational_free_energy_meV_per_atom": {"50 K": 33, "100 K": 27, "200 K": 3, "298 K": -31, "600 K": -177, "1000 K": -430}, "vibrational_entropy_J_per_K_mol_atoms": {"50 K": 7.1, "100 K": 16.2, "200 K": 28.9, "298 K": 37.6, "600 K": 54.1, "1000 K": 66.6}, "isochoric_heat_capacity_J_per_K_mol_atoms": {"50 K": 10.1, "100 K": 15.9, "200 K": 20.7, "298 K": 22.6, "600 K": 24.3, "1000 K": 24.7}, "isochoric_specific_heat_at_298_K_J_per_g_K": 0.396, "mean_on_site_force_constant_N_per_m": {"Cs": 32, "K": 26, "Si": 286, "Se": 111, "S": 134}, "rms_displacement_along_one_axis_at_298_K_Å": {"Cs": 0.163, "K": 0.178, "Si": 0.129, "Se": 0.167, "S": 0.154}, "rms_displacement_along_one_axis_at_0_K_Å": {"Cs": 0.051, "K": 0.07, "Si": 0.053, "Se": 0.054, "S": 0.061}, "rms_displacement_by_axis_at_298_K_Å": {"Cs": {"a": 0.168, "b": 0.155, "c": 0.172}, "K": {"a": 0.16, "b": 0.205, "c": 0.178}, "Si": {"a": 0.127, "b": 0.129, "c": 0.141}, "Se": {"a": 0.134, "b": 0.206, "c": 0.14}, "S": {"a": 0.162, "b": 0.14, "c": 0.18}}}, "ground_state": {"method": "r²SCAN+rVV10", "program": "dft", "energy_above_hull_meV_per_atom": 2, "magnetic_order": "none"}, "notes_on_the_results": {"notes": ["The zone's boundary is listed only where a wave doubles the cell. The softest mode there has 64% of its kinetic energy on Se and 19% on K, and moves the atoms mostly along b. Se moves furthest."]}, "run_times": {"this_property": ["r²SCAN+rVV10 single point (12 atoms, 48 k-points): 20 s on 4 vCPUs (Intel Xeon).", "r²SCAN+rVV10 single point, 96 runs: from 7 s (12 atoms, 48 k-points) to 35 s (24 atoms, 24 k-points) on 16 vCPUs (Intel Xeon), summing to 28 min.", "r²SCAN DFPT permittivity and Born charges with their ground state (12 atoms, 45 k-points, further k-points of its own for the field's response): 41 s on 16 vCPUs (Intel Xeon).", "phonopy, phonon spectrum and thermal properties from given force constants (12 atoms): 3 s on 4 vCPUs (AMD EPYC).", "phonopy, phonon density of states from given force constants (12 atoms): 2 s on 4 vCPUs (AMD EPYC).", "phonopy, phonon dispersion from given force constants (12 atoms): 2 s on 4 vCPUs (AMD EPYC).", "Together these used 7.7 vCPU-hours."]}}